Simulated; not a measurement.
{"formula": "Rh2Al5", "space_group": "P6_3/mmc", "property": "optical response and colour of a metal", "method": {"name": "r²SCAN", "program": "dft", "known_error": "In our tests on 21 metals, its reflectance near 633 nm missed the measured one by 4 percentage points in the median, but by 19 to 28 in copper, TiN and AuAl₂, and in an earlier test by 38 in VN."}, "notes": ["The spectrum is that of independent particles, without local fields or spin–orbit coupling. The free electrons' damping isn't calculated, but taken as 0.1 eV. The transitions between bands are smeared by 0.1 eV, and their lifetimes, which would smooth peaks and dips, are left out.", "A reflectance is a flat surface's at normal incidence, and the colour is that of its mirror reflection in daylight. They and ε are means over polarisations. The film is free-standing and has that mean ε, and the sunlight is AM1.5G. The sphere is far smaller than the wavelength, and a value for a range is a mean over photon energy. The dip is the lowest clear local minimum from 390 to 750 nm, and its place is only rough.", "The lowest plasmon is taken as the first energy at which ε₁ rises through zero with an ε₂ under 2, or under 5 if that zero is sharp. The strongest peak of energy loss can lie far higher. Over 8 eV ε₁ often grazes zero, so the plasmon can be many eV wide, and another zero could have counted. Its energy hasn't been tested against measurement."], "structure": {"cell": {"a": 7.898, "c": 7.837}, "sites": [["Rh", "2c", "1/3", "2/3", 0.25], ["Rh", "6h", 0.8702, 0.7404, 0.25], ["Al", "2a", 0, 0, 0], ["Al", "6h", 0.5282, 0.0564, 0.25], ["Al", "12k", 0.192, 0.384, 0.0596]], "relaxed_in": "r²SCAN", "starting_structure": "a calculated one from the Materials Project"}, "values": {"unscreened_plasma_energy_of_free_electrons_eV": 2.54, "least_unscreened_plasma_energy_over_polarisations_eV": 2.15, "polarisation_of_plasmon_and_onset": "across c", "lowest_plasmon_eV": 18.9, "interband_onset_eV": null, "reflectance_percent": {"450 nm": 51, "550 nm": 48, "633 nm": 52, "650 nm": 51}, "permittivity_at_633_nm": {"ε1": 7.4, "ε2": 22}, "dip_in_reflectance": {"wavelength_nm": 530, "reflectance_percent": 48}, "interband_ε2": {"0.5 eV": 19, "0.75 eV": 39, "1 eV": 51, "1.25 eV": 34, "1.5 eV": 19, "2 eV": 22, "3 eV": 18, "5 eV": 10}, "colour_CIELAB": {"L*": 76, "a*": 3, "b*": -1, "C*": 3}, "sunlight_absorbed_by_an_opaque_piece_percent": 46, "daylight_through_a_10_nm_film_percent": 23, "width_of_hyperbolic_range_eV": 0.0, "absorption_of_a_small_sphere_in_water_um2_per_um3": {"400 to 700 nm": 12, "700 to 1350 nm": 4.9}, "mean_interband_ε2_from_800_to_2500_nm": 35}, "ground_state": {"method": "r²SCAN", "program": "dft", "energy_above_hull_meV_per_atom": 0, "magnetic_order": "none"}, "notes_on_the_results": {"notes": ["The free electrons' plasma energy is 2.54 eV (2.7 across c and 2.1 along c). The plasmon is given for light polarised across c, where the crystal conducts best. That polarisation's ε₁ first rises through zero at 0.34 eV, but with an ε₂ of 29 that is too damped to count as a plasmon. The lowest zero that is sharp, or has little loss, is the plasmon at 18.90 eV.", "Up to 8 eV, the mean ε₂ of the transitions between bands has local peaks of 51 at 1.0 eV and 22 at 2.0 eV. For light polarised across c, the ε₂ of the transitions between bands is already over 1 at 0.3 eV, the lowest energy that is looked at, so no onset is given. A clear window, in which it stays under 1 just above the plasmon, is looked for only where the plasmon lies under 5 eV.", "Between 0.5 and 5 eV, a small sphere of it in water absorbs with its most prominent peak at 1.56 eV, where its cross-section for each volume is 8.5 μm² per μm³ and ε is 1.3 + 16i for the polarisation that absorbs most. By 5 eV that cross-section has risen further, to 51. The sphere's plasmon needs ε₁ near −3.5 and a small ε₂.", "From 1.05 eV to 1.53 eV, ε₁ is negative for one polarisation and positive for another, and that is the widest of several such stretches. But to count as hyperbolic it has to be larger in size than ε₂ in both, and no such range is 0.05 eV wide. Within that stretch it comes nearest at 1.43 eV, where ε is −4.5 + 22i across c and 5.3 + 25i along c."]}, "run_times": {"this_property": ["r²SCAN single point with independent-particle optics (28 atoms, 6×6×6 k-mesh, 168 empty bands): 25 min on 16 vCPUs (AMD EPYC)."]}}